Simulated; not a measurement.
{"formula": "Cu3Ag", "space_group": "P-1", "property": "Bader charges", "method": {"name": "r²SCAN, with Bader's analysis of the density", "program": "our DFT code", "known_error": "In our tests on over 100 crystals, our DFT code's and VASP's mean charges of an element differed by 0.01 e in the median, and by about 0.3 e at most, in perchlorates, where our DFT code's match a calculation with all the electrons."}, "notes": ["A Bader charge is not an oxidation state: in a salt it's usually smaller, and in an alloy it also counts how the atoms share the space.", "Our own script averages the atoms' charges, and gives any maximum of the density on a bond between two like atoms of a non-metal or metalloid to those atoms.", "Electrons between the atoms, as in an electride, count as an atom's unless the density has a maximum there."], "caution": "The crystal's structure or ground state is in some doubt; see the notes after the results.", "structure": {"cell": {"a": 4.556, "b": 4.567, "c": 5.275, "alpha": 90.26, "beta": 106.59, "gamma": 99.51}, "sites": [["Cu", "2i", 0.237, 0.1209, 0.439], ["Cu", "2i", 0.2442, 0.1153, 0.9332], ["Cu", "2i", 0.249, 0.6402, 0.6851], ["Ag", "2i", 0.2635, 0.6241, 0.1945]], "relaxed_in": "r²SCAN", "starting_structure": "a calculated one from the Open Quantum Materials Database"}, "values": {"mean_charges_e": {"Cu": 0.05, "Ag": -0.16}, "mean_basin_volumes_Å3": {"Cu": 12.0, "Ag": 15.7}}, "ground_state": {"method": "r²SCAN", "program": "our DFT code", "energy_above_hull_meV_per_atom": 97, "magnetic_order": "none"}, "notes_on_the_results": {"notes": ["The remaining notes are on the crystal's structure and ground state.", "Another structure of this formula, one from OQMD in space group P4/nmm, lies 40 meV per atom below the crystal."]}, "run_times": {"this_property": ["Our DFT code, r²SCAN single point with Bader charges (8 atoms, 924 k-points): 31 s on 16 vCPUs (Intel Xeon)."]}}